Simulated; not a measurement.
{"material": "amorphous Sc₀.₇Hf₀.₃O₁.₆₅ on monolayer WS₂", "family": "amorphous insulators on monolayer channels", "design": {"channel": "WS2", "host": "Sc", "guest": "Hf", "share": 0.3, "nitrogen": 0}, "what": "one cell of amorphous Sc₀.₇Hf₀.₃O₁.₆₅", "formula": "Hf12Sc28O66", "method": "Quenched from the melt with the learned potential PET-MAD, which also gave the vibrations, and relaxed with its cell in r²SCAN (our DFT code). The gap with vibrations is from one snapshot, so its difference from the gap at rest is noisy. A gap is at Γ. It passes over one filled level for every 20 anions, and up to as many empty ones that are spread over fewer than ten atoms. Our DFT code is version 0.2.0, and VASP is version 6.6.1, in our patched build r10. PET-MAD gives forces in two ways, as the gradient of its energy and by a quicker direct prediction, which needn't agree with it. This cell was quenched with the gradient, and the glasses in the method's own check against measurements with the direct forces. The optical permittivity is from r²SCAN in VASP.", "check_against_measurements": {"summary": "This method failed its check, against 20 barriers for holes by photoemission on MoS₂ and WS₂ of one or more layers. A change of insulator was 1.31 eV off (root mean square), where 0.5 was allowed and predicting no change gives 1.28. The values were 1.0 eV off, and the worst, one each of TiO₂ and ZnO, 2.5 eV. Three changes of channel on silica were 0.95 eV off, against 0.57. Six conduction edges by internal photoemission were from 0.4 eV too low to 1.4 eV too high. These figures are from before hydrogen was tethered to the anions in the melt. The channel's gap, which the barrier for electrons subtracts, is unchecked, as are the density, the permittivity and the bonds.", "properties": {}}, "caveats": ["By our own rule, a cell is partly crystallised if its cations' strongest Bragg peak is over half a perfect crystal's. Glassy ones have 0.15 to 0.4 of it, and some lie between.", "The hybrid's gaps of these glasses can miss those of real films by about 2 eV either way. Silica's is 9.9 eV against a measured 8.9 (Afanas'ev and Stesmans, 2000)."], "quench_ps": 13.8, "partly_crystallised": false, "density_g_cm3": 5.385, "optical_permittivity_zz": 4.105, "gap_ev": {"r2scan": 4.56, "hse06": 5.7, "dielectric_dependent_pbe0": 6.39, "dielectric_dependent_pbe0_with_vibrations": 6.104}, "cations": {"Hf": {"anions_around": 6.167, "median_bond_angstrom": 2.083}, "Sc": {"anions_around": 5.857, "median_bond_angstrom": 2.098}}, "largest_force_left_ev_angstrom": 0.039, "structure_from_learned_potential": {"lattice_angstrom": [[11.135, 0.0, 0.0], [0.0, 11.135, 0.0], [0.0, 0.0, 11.135]], "sites_fractional": [["O", 0.3512, 0.5124, 0.1048], ["O", 0.8485, 0.9971, 0.1021], ["O", 0.6841, 0.283, 0.9323], ["O", 0.7645, 0.9414, 0.4713], ["O", 0.7042, 0.8501, 0.2296], ["O", 0.65, 0.3381, 0.7074], ["Hf", 0.3287, 0.1742, 0.5457], ["Sc", 0.4925, 0.5296, 0.2052], ["Sc", 0.4308, 0.648, 0.4567], ["Hf", 0.1521, 0.1847, 0.8559], ["Hf", 0.5223, 0.2629, 0.8286], ["Hf", 0.6006, 0.6605, 0.6909], ["Sc", 0.1304, 0.1104, 0.3147], ["O", 0.0483, 0.593, 0.5442], ["O", 0.1775, 0.8491, 0.7419], ["O", 0.235, 0.1287, 0.6996], ["Sc", 0.2832, 0.8521, 0.1526], ["O", 0.4719, 0.3324, 0.209], ["O", 0.4215, 0.4883, 0.381], ["Sc", 0.8615, 0.3086, 0.3383], ["O", 0.3594, 0.8098, 0.3305], ["O", 0.4909, 0.2361, 0.4588], ["Sc", 0.0144, 0.3244, 0.1086], ["Hf", 0.1791, 0.5476, 0.1361], ["O", 0.1965, 0.5177, 0.7017], ["O", 0.6372, 0.4829, 0.1106], ["O", 0.401, 0.3804, 0.8916], ["O", 0.3075, 0.8932, 0.9727], ["O", 0.5766, 0.7533, 0.5247], ["Sc", 0.4142, 0.0477, 0.9973], ["Sc", 0.7568, 0.0251, 0.3007], ["Sc", 0.8556, 0.5616, 0.5951], ["O", 0.4885, 0.0878, 0.8313], ["Sc", 0.1183, 0.9918, 0.6567], ["O", 0.8627, 0.7057, 0.4768], ["O", 0.8431, 0.159, 0.7671], ["O", 0.1722, 0.5424, 0.32], ["O", 0.4974, 0.2101, 0.0272], ["Sc", 0.2857, 0.3726, 0.3382], ["O", 0.9462, 0.9823, 0.6033], ["O", 0.2158, 0.3221, 0.5001], ["O", 0.1737, 0.0503, 0.4804], ["Sc", 0.706, 0.6647, 0.3959], ["Sc", 0.8794, 0.7502, 0.865], ["O", 0.1992, 0.3452, 0.1788], ["Sc", 0.4459, 0.7547, 0.9246], ["O", 0.1541, 0.9701, 0.2017], ["Hf", 0.9409, 0.8685, 0.4527], ["O", 0.1654, 0.7248, 0.0948], ["O", 0.5377, 0.82, 0.755], ["Hf", 0.9909, 0.5878, 0.35], ["O", 0.9406, 0.4294, 0.4461], ["O", 0.5502, 0.6724, 0.3075], ["Sc", 0.9985, 0.8888, 0.1657], ["O", 0.998, 0.864, 0.9738], ["O", 0.4223, 0.2912, 0.6687], ["O", 0.0079, 0.1991, 0.9807], ["O", 0.0007, 0.7639, 0.2987], ["O", 0.1428, 0.4429, 0.9845], ["O", 0.4672, 0.5448, 0.6234], ["Sc", 0.5699, 0.9363, 0.5274], ["O", 0.5245, 0.6068, 0.8456], ["O", 0.4191, 0.9926, 0.1742], ["O", 0.9974, 0.5129, 0.1703], ["O", 0.9211, 0.4359, 0.6997], ["O", 0.3028, 0.1791, 0.3367], ["Sc", 0.3681, 0.5211, 0.7851], ["Sc", 0.1626, 0.7978, 0.9125], ["Sc", 0.4833, 0.1523, 0.2967], ["Sc", 0.9161, 0.0444, 0.9253], ["O", 0.0362, 0.6649, 0.8136], ["O", 0.0591, 0.0385, 0.8216], ["Hf", 0.5224, 0.8477, 0.2367], ["Sc", 0.8166, 0.531, 0.1041], ["O", 0.5703, 0.9109, 0.9911], ["Hf", 0.6418, 0.2999, 0.1089], ["O", 0.5665, 0.9911, 0.3558], ["Hf", 0.806, 0.0908, 0.6006], ["O", 0.3975, 0.9971, 0.5383], ["O", 0.6869, 0.5363, 0.5299], ["O", 0.2946, 0.6726, 0.8556], ["Hf", 0.1625, 0.6935, 0.6508], ["Sc", 0.3461, 0.3255, 0.0598], ["O", 0.6454, 0.0387, 0.6522], ["Sc", 0.7358, 0.8665, 0.0502], ["O", 0.0992, 0.3254, 0.7621], ["O", 0.7872, 0.9134, 0.8683], ["O", 0.1044, 0.8304, 0.5259], ["O", 0.8027, 0.6992, 0.0158], ["O", 0.3099, 0.7289, 0.5581], ["O", 0.2734, 0.1696, 0.9843], ["O", 0.4445, 0.7426, 0.1083], ["Sc", 0.6164, 0.9634, 0.8154], ["O", 0.6652, 0.1718, 0.2357], ["O", 0.7788, 0.665, 0.7298], ["O", 0.8008, 0.1881, 0.4538], ["Sc", 0.0885, 0.4109, 0.5864], ["Sc", 0.8053, 0.3292, 0.8084], ["Hf", 0.0439, 0.4815, 0.8432], ["O", 0.0064, 0.2346, 0.2716], ["O", 0.8237, 0.343, 0.1573], ["O", 0.8109, 0.5745, 0.284], ["Sc", 0.5417, 0.3794, 0.5621], ["O", 0.9451, 0.9919, 0.3213], ["O", 0.895, 0.4481, 0.939], ["Sc", 0.2741, 0.8871, 0.4661]]}, "structure_after_r2scan": {"lattice_angstrom": [[11.417, 0.074, -0.038], [0.074, 10.912, 0.132], [-0.038, 0.132, 11.034]], "sites_fractional": [["O", 0.3295, 0.49, 0.1451], ["O", 0.8405, 0.996, 0.0989], ["O", 0.6814, 0.2871, 0.9362], ["O", 0.7635, 0.9523, 0.4671], ["O", 0.7052, 0.8332, 0.2294], ["O", 0.6465, 0.349, 0.7142], ["Hf", 0.3342, 0.1795, 0.5492], ["Sc", 0.4891, 0.5356, 0.2021], ["Sc", 0.4344, 0.6545, 0.4557], ["Hf", 0.1535, 0.1778, 0.8558], ["Hf", 0.5226, 0.2703, 0.8358], ["Hf", 0.6001, 0.6583, 0.6933], ["Sc", 0.1532, 0.1412, 0.3021], ["O", 0.0449, 0.5978, 0.5399], ["O", 0.1792, 0.8504, 0.7338], ["O", 0.2411, 0.127, 0.7014], ["Sc", 0.2807, 0.8562, 0.1544], ["O", 0.484, 0.3315, 0.2117], ["O", 0.4261, 0.4882, 0.3847], ["Sc", 0.8563, 0.3099, 0.3429], ["O", 0.3625, 0.8094, 0.3226], ["O", 0.5074, 0.2258, 0.4777], ["Sc", 0.0089, 0.317, 0.1109], ["Hf", 0.1667, 0.553, 0.1319], ["O", 0.1944, 0.5173, 0.6976], ["O", 0.6372, 0.4881, 0.1139], ["O", 0.3984, 0.3841, 0.9043], ["O", 0.3084, 0.8906, 0.9678], ["O", 0.5775, 0.7584, 0.5263], ["Sc", 0.415, 0.0446, 0.9934], ["Sc", 0.7539, 0.0134, 0.2854], ["Sc", 0.8501, 0.5589, 0.5909], ["O", 0.4956, 0.091, 0.8312], ["Sc", 0.1189, 0.9984, 0.6455], ["O", 0.8581, 0.7096, 0.4742], ["O", 0.8383, 0.1577, 0.7748], ["O", 0.1637, 0.538, 0.3174], ["O", 0.4988, 0.2066, 0.0317], ["Sc", 0.286, 0.3877, 0.3332], ["O", 0.9474, 0.9889, 0.598], ["O", 0.2183, 0.3285, 0.4972], ["O", 0.1823, 0.0657, 0.4754], ["Sc", 0.707, 0.6719, 0.3858], ["Sc", 0.8803, 0.7475, 0.8581], ["O", 0.1912, 0.3033, 0.1885], ["Sc", 0.4391, 0.7431, 0.9214], ["O", 0.1575, 0.9746, 0.2143], ["Hf", 0.9382, 0.8734, 0.4507], ["O", 0.1636, 0.7301, 0.093], ["O", 0.5367, 0.8154, 0.7655], ["Hf", 0.9874, 0.5867, 0.349], ["O", 0.9427, 0.4286, 0.4494], ["O", 0.55, 0.6732, 0.3064], ["Sc", 0.0023, 0.8988, 0.1671], ["O", 0.9978, 0.8671, 0.9737], ["O", 0.4206, 0.3093, 0.6752], ["O", 0.0145, 0.1878, 0.9852], ["O", 0.9979, 0.7647, 0.2944], ["O", 0.1402, 0.4387, 0.9896], ["O", 0.4684, 0.5522, 0.6197], ["Sc", 0.5715, 0.9427, 0.5191], ["O", 0.5197, 0.5952, 0.8439], ["O", 0.4108, 0.9887, 0.1679], ["O", 0.995, 0.5107, 0.1694], ["O", 0.9211, 0.4369, 0.7033], ["O", 0.3246, 0.1909, 0.3471], ["Sc", 0.365, 0.5132, 0.7754], ["Sc", 0.1618, 0.8018, 0.9067], ["Sc", 0.4958, 0.1614, 0.3109], ["Sc", 0.917, 0.0432, 0.9205], ["O", 0.0378, 0.6663, 0.8122], ["O", 0.0582, 0.0371, 0.8136], ["Hf", 0.5234, 0.8451, 0.2153], ["Sc", 0.816, 0.5261, 0.104], ["O", 0.5729, 0.9013, 0.0107], ["Hf", 0.6421, 0.3021, 0.1132], ["O", 0.5683, 0.9837, 0.3394], ["Hf", 0.8027, 0.0915, 0.6054], ["O", 0.3999, 0.9976, 0.5299], ["O", 0.6856, 0.5366, 0.5262], ["O", 0.2919, 0.6651, 0.8583], ["Hf", 0.1611, 0.6964, 0.6407], ["Sc", 0.3453, 0.3141, 0.0676], ["O", 0.6473, 0.0302, 0.6548], ["Sc", 0.7427, 0.8566, 0.0497], ["O", 0.0993, 0.3219, 0.7605], ["O", 0.7855, 0.9097, 0.8674], ["O", 0.1049, 0.8413, 0.5152], ["O", 0.8096, 0.6917, 0.0098], ["O", 0.3046, 0.7305, 0.5484], ["O", 0.2772, 0.1641, 0.9826], ["O", 0.4386, 0.7195, 0.1064], ["Sc", 0.6168, 0.96, 0.8187], ["O", 0.6762, 0.1789, 0.2502], ["O", 0.7761, 0.6619, 0.7296], ["O", 0.7954, 0.2203, 0.4852], ["Sc", 0.0879, 0.4105, 0.5832], ["Sc", 0.8013, 0.333, 0.8115], ["Hf", 0.0439, 0.4783, 0.8422], ["O", 0.997, 0.2314, 0.2794], ["O", 0.8222, 0.3404, 0.1551], ["O", 0.8118, 0.568, 0.2861], ["Sc", 0.5471, 0.385, 0.5622], ["O", 0.9323, 0.9906, 0.313], ["O", 0.9004, 0.4409, 0.9415], ["Sc", 0.274, 0.8955, 0.4534]]}, "run_times": ["r²SCAN and HSE06 on the channel in our DFT code, 2 runs (3 to 12 atoms): 22 to 28 s each on 16 vCPUs (AMD EPYC, Intel Xeon).", "melt and quench of the film with PET-MAD, 16 runs (126 atoms): 1,085 to 2,797 s each on 4 vCPUs (AMD EPYC, Intel Xeon).", "relaxation of the sheet on the film with PET-MAD and D3, 16 runs (162 atoms): 327 to 798 s each on 4 vCPUs (AMD EPYC, Intel Xeon).", "r²SCAN+rVV10 relaxation of the stack in our DFT code, 16 runs (162 atoms): 75 to 151 s each on 16 vCPUs (AMD EPYC, Intel Xeon).", "melt, quench and vibrations of the glass with PET-MAD, on its energy's gradient, 6 runs (106 atoms): 1,701 to 3,241 s each on 4 vCPUs (AMD EPYC, Intel Xeon).", "r²SCAN relaxation of the glass in our DFT code, 6 runs (106 atoms): 97 to 909 s each on 16 vCPUs (AMD EPYC, Intel Xeon).", "levels of the glass in our DFT code, once with HSE06 and twice with dielectric-dependent PBE0, 6 runs (106 atoms): 314 to 906 s each on 16 vCPUs (AMD EPYC, Intel Xeon)."]}